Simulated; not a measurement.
{"film": "amorphous In–Ga–Zn oxide (In:Ga:Zn = 1:1:2)", "defect": "one H in an oxygen vacancy", "method": "Plane-wave PAW DFT in VASP 6.6.1, with the potentials In_d, Ga_d_GW, Zn, O and H, at 450 eV, in a periodic amorphous cell of about 72 metal atoms, made self-consistent at the one k-point (¼, ¼, ¼). Each run begins with a rough one in PBEsol, which in a charged cell gives a BRMIX warning, as it starts from neutral atoms. Every run is a single point at a structure that r²SCAN relaxed in our DFT code, in a cell that a learned potential had quenched. A defect's structure is a minimum from a search about one site. It needn't be the lowest there, nor its charge the stable one. The cell has one defect for about 100 O, and a uniform background cancels any charge. Its O are matched to the perfect film's by the least movement, which also names any vacant site, and a distance from the defect is from the nearest of that site and its H. r²SCAN and LAK are meta-GGAs, and HSE06 is a screened hybrid. A shift is a core electron's binding energy, as XPS sees it, less its element's mean in the perfect cell. An initial-state shift has no hole, and is that of the depth of r²SCAN's 1s level, for the metals too. A shift with the hole comes from the cost in total energy of taking an electron from one atom's O 1s, In 3d, Ga 2p or Zn 2p shell and out of the cell, while the valence electrons relax, without spin, and the atoms and the other core electrons are held. That cost less the 1s level's depth is set against its mean over eight O, or two atoms of that metal, drawn at random from the perfect cell, and the difference is added to the initial-state shift. A defect's cell is aligned with the perfect one on the levels of the half of the atoms that lie furthest from the defect. The atoms described are any hydroxyl's O, the nearest metal to any H on metal and, where electrons are trapped, the nearby metal or pair of metals whose spheres gain most s electrons in r²SCAN. Beside an H, those must also match the metals that hold the electrons in our DFT code. If that leaves no O or no metal, the most changed one is added, which is that within 4 Å whose 1s level the defect moves most, up or down. In, Ga and Zn count as bonded to O within 2.65, 2.35 and 2.5 Å, and to H within 2.45, 2.2 and 2.25, and H to O within 1.3.", "film's_making": "The film is modelled by 8 cubic, periodic and stoichiometric cells of 162 atoms, with no surface and no hydrogen of their own. A learned potential cooled each from a melt, at 30 K/ps from 1,900 to 700 K, at no pressure. Most compositions were cooled more slowly, but those like this one then tend to crystallise. r²SCAN relaxed the cells to zero pressure, though a cube keeps a shear stress of about 1 GPa, and aged them: it put a vacancy (neutral, and +2) or a proton at each O, or a hydride beside each metal atom, relaxed, undid that and relaxed again, and kept any form that was over 0.04 eV lower with no O–O or metal–metal bond. A wider search can still find lower ones. A sputtered or ALD film isn't made so, and its structure may differ.", "known_errors": "An initial-state shift can have the wrong sign beside a defect: in our first 450 or so defects, r²SCAN's hole added 0.4 to 1.0 eV at a hydroxyl, and took 0.3 to 1.0 eV from a metal with trapped electrons, 0.2 ± 0.1 from a hydride's metal and 0.1 ± 0.2 from an O beside a vacancy. Beside a charged defect that was alone, with no free carriers, the shifts would be roughly 0.2 eV higher for each positive charge and lower for each negative one, which can be 100% of them, and that isn't added. The few drawn atoms leave the zero of the shifts with a hole unsure by about 0.04 eV, or 8% of a shift of 0.5 eV. In five defects' cells, a cutoff of 600 eV or four k-points moved r²SCAN's shifts by at most 0.01 eV, or 2% of their mean size. Between gases, such shifts were within about 5% of those of PySCF with all electrons, though each metal had only two or three gases. No larger cell was tried, and no second code has repeated a film.", "lab_check": "Against hydroxyls' measured O 1s shifts in eight crystalline hydroxides and oxyhydroxides, r²SCAN's were 14% (0.16 eV) off on average, mostly too small, which passes our bar of 25%. LAK's and HSE06's were 12% off. In amorphous InGaZnO₄, ZnGa₂O₄ and ZnAl₂O₄, seven separations of O 1s from a metal's line, less the same in that metal's own oxide, were 92% (0.23 eV) off in r²SCAN, which misses that bar, though the sources themselves scatter by 0.1 to 0.3 eV. The shifts of metal–metal bonds in GaSe and InSe had the right sign and were 33% too small, but are too few for a test. No shift at a vacancy or a hydride was checked.", "series": "XPS shifts: single H atoms in oxygen vacancies in amorphous In–Ga–Zn oxide (In:Ga:Zn = 1:1:2)", "cell": {"name": "cell 3, site 109", "atoms_with_no_defect": "In18 Ga18 Zn36 O90", "side_Å": 12.61, "film's_density_g/cm³": 5.67}, "charge": "−1", "hydrogen_is": "H on metal", "metals_about_the_vacant_site_in_the_perfect_film": "In2Zn2", "atoms_within_4_Å_of_the_defect_or_described_below,_by_their_numbers_in_this_cell,_xyz_in_Å": "the vacant site: -1.98 -0.10 3.81; H 161: 0.00 0.00 0.00; In 7: -0.97 1.07 3.11; Zn 63: 1.47 0.49 0.74; Zn 40: -3.35 1.09 4.51; Zn 65: -2.89 -1.53 2.76; In 16: -1.98 -0.37 -0.14; O 143: -1.19 -0.76 2.04; Zn 61: 1.04 -0.34 -2.09; O 154: -2.34 -2.49 4.64; Zn 60: -0.72 -1.76 5.32; O 124: 1.21 1.65 -1.68; O 158: 2.14 -1.31 -0.87; O 135: -1.93 1.71 -0.65; Ga 22: -0.37 2.46 -1.38; O 125: -0.85 -0.25 -2.74; O 89: -4.05 -0.13 5.87; O 128: 0.73 0.86 4.49; Zn 50: 0.39 -1.92 2.21; O 157: 0.80 2.05 1.99; O 116: 2.14 -1.05 2.05; O 147: -3.75 -0.33 1.17; O 153: -2.46 2.58 2.13; O 127: -1.98 -2.46 -0.60; Zn 42: -4.06 1.46 1.79; O 160: 3.29 0.92 0.31; O 107: -5.15 1.16 3.44; O 110: 0.75 -2.22 4.23; O 103: -4.92 -2.01 3.39; Zn 37: -2.70 -0.58 -5.36; O 113: -0.77 -1.03 -5.57; In 2: -4.31 -2.34 5.49; O 85: -3.50 2.98 5.16; O 74: 0.11 -3.49 1.23; O 118: -1.41 1.86 -5.66; Ga 29: 2.01 -3.14 -0.95; O 80: -2.93 -3.42 2.11; O 120: -0.32 3.90 -0.22", "about_this_form": ["A wider search in r²SCAN has since found a lower form at this site and charge.", "In r²SCAN this form's highest filled level lies over the conduction edge or within 0.3 eV of it, so in a larger cell the band may take its electrons.", "Its H is bonded as at charge +1, and metals nearby trap the two further electrons. Except in Ga-rich films with no In, such forms nearly always lie over their site's form at +1 in HSE06, even with the Fermi level at the conduction edge.", "The film doesn't go back once this defect is undone, so its changes include a lasting rearrangement."], "atoms": [{"line": "O 1s of atom 110", "is": "the most changed O within 4 Å", "neighbours_(and_how_many_O_each_metal_has)": "Zn at 1.88 Å (3 O), Zn at 1.98 Å (4 O), Zn at 2.07 Å (4 O), In at 2.17 Å (6 O)", "from_the_defect_Å": 3.48, "in_the_perfect_film": "Zn at 1.91 Å (4 O), Zn at 1.93 Å (4 O), In at 2.09 Å (6 O)", "moved_from_there_Å": 0.49, "initial-state_shift_in_r²SCAN_eV": 0.23, "of_which_the_change_from_the_perfect_film_eV": 0.9, "shift_with_the_hole_eV": {"r²SCAN": 0.16, "LAK": 0.16, "HSE06": 0.16}}, {"line": "Zn 2p of atom 63", "is": "the nearest metal to an H on metal", "neighbours": "O at 1.92, 2.12 and 2.13 Å; H at 1.72 Å; nearest metal Zn at 2.97 Å", "from_the_defect_Å": 1.72, "in_the_perfect_film": "O at 1.89, 1.97, 2.01 and 2.13 Å; nearest metal Zn at 2.84 Å", "moved_from_there_Å": 0.65, "initial-state_shift_in_r²SCAN_eV": 0.22, "of_which_the_change_from_the_perfect_film_eV": 0.18, "shift_with_the_hole_eV": {"r²SCAN": -0.14, "LAK": -0.14, "HSE06": -0.16}}, {"line": "In 3d of atom 7", "is": "a metal with a share of the trapped electrons", "neighbours": "O at 2.14, 2.20, 2.31 and 2.34 Å; nearest metal Zn at 2.75 Å", "from_the_defect_Å": 1.69, "in_the_perfect_film": "O at 2.10, 2.11, 2.15, 2.17 and 2.19 Å; nearest metal Zn at 3.08 Å", "moved_from_there_Å": 0.54, "s_electrons_gained_in_r²SCAN": 0.14, "initial-state_shift_in_r²SCAN_eV": 0.38, "of_which_the_change_from_the_perfect_film_eV": 0.05, "shift_with_the_hole_eV": {"r²SCAN": -0.21, "LAK": -0.2, "HSE06": -0.27}}, {"line": "Zn 2p of atom 40", "is": "a metal with a share of the trapped electrons", "neighbours": "O at 1.96, 2.01 and 2.10 Å; nearest metal In at 2.75 Å", "from_the_defect_Å": 1.94, "in_the_perfect_film": "O at 1.94, 1.95, 1.99 and 2.04 Å; nearest metal Zn at 2.83 Å", "moved_from_there_Å": 0.2, "s_electrons_gained_in_r²SCAN": 0.06, "initial-state_shift_in_r²SCAN_eV": 0.66, "of_which_the_change_from_the_perfect_film_eV": 0.5, "shift_with_the_hole_eV": {"r²SCAN": -0.21, "LAK": -0.28, "HSE06": -0.24}}], "other_atoms_within_4_Å": {"columns": "the atom (and its neighbours), its distance from the defect in Å, its initial-state shift in r²SCAN, and the change in that from the perfect film, in eV", "rows": ["Zn 65 (5 O) 2.00 0.17 0.00", "In 16 (5 O and 1 H, was 6 O) 2.02 0.52 0.12", "O 143 (In2Zn2) 2.04 0.00 -0.29", "Zn 61 (4 O, was 5 O) 2.35 -0.11 0.14", "O 154 (InGaZn2) 2.56 0.03 0.60", "Zn 60 (3 O, was 4 O) 2.57 0.67 1.00", "O 124 (GaZn2) 2.64 -0.32 -0.29", "O 158 (Ga2Zn, was GaZn2) 2.66 -0.45 0.13", "O 135 (InGaZn) 2.66 0.31 -0.05", "Ga 22 (4 O) 2.84 0.14 0.03", "O 125 (GaZn2, was InGaZn2) 2.88 -0.12 -0.35", "O 89 (InZn3) 2.92 0.07 -0.01", "O 128 (In4) 2.95 0.02 -0.11", "Zn 50 (4 O) 2.96 -0.20 0.40", "O 157 (In3Zn) 2.97 0.08 -0.17", "O 116 (In2Zn2, was In2Zn) 3.15 -0.10 0.52", "O 147 (In2Zn2) 3.19 -0.15 -0.22", "O 153 (In2GaZn) 3.20 0.22 -0.61", "O 127 (In2Ga) 3.21 0.15 -0.03", "Zn 42 (4 O) 3.30 0.14 -0.22", "O 160 (GaZn2) 3.43 -0.73 -0.33", "O 107 (In2Zn2) 3.44 0.21 -0.18", "O 103 (In2GaZn) 3.53 0.34 -0.03", "Zn 37 (4 O) 3.55 0.18 0.07", "O 113 (Zn4) 3.57 0.19 0.33", "In 2 (6 O) 3.64 -0.07 0.10", "O 85 (In2Zn) 3.69 -0.20 -0.19", "O 74 (GaZn2) 3.71 -0.61 0.05", "O 118 (In2Ga) 3.75 -0.31 -0.05", "Ga 29 (4 O) 3.85 -0.25 0.20", "O 80 (Ga2Zn) 3.85 -0.28 -0.04", "O 120 (InGa2Zn) 3.92 0.59 0.06"]}, "initial-state_shifts_in_r²SCAN_of_the_cell's_89_O": {"mean_change_from_the_perfect_film_of_the_23_within_4_Å_eV": -0.02, "greatest_eV": {"here": 0.7, "at_the_same_sites_in_the_perfect_film": 0.83}, "number_over_+0.8_eV": {"here": 0, "at_the_same_sites_in_the_perfect_film": 1}}, "rough_addition_to_the_shifts_beside_the_defect_if_it_were_alone,_with_no_background_or_free_carriers,_as_a_point_charge_in_the_film's_calculated_static_permittivity_eV": -0.24, "mean_seconds_for_one_hole_on_16_vCPUs,_with_the_last_two_starting_from_r²SCAN's_orbitals": {"the start in PBEsol": 208, "r²SCAN": 365, "LAK": 428, "HSE06": 2288}, "run_times": ["r²SCAN ground state, with core levels and field gradients, in VASP, 2 runs (162 atoms): 387 to 491 s each on 16 vCPUs (AMD EPYC, Intel Xeon).", "single points with a core hole in r²SCAN, then LAK, then HSE06, in VASP, 4 runs (162 atoms): 2,282 to 3,832 s each on 16 vCPUs (AMD EPYC, Intel Xeon).", "LAK ground state, with core levels and field gradients, in VASP (162 atoms): 491 s on 16 vCPUs (Intel Xeon).", "HSE06 ground state, with core levels and field gradients, in VASP (162 atoms): 3,692 s on 16 vCPUs (Intel Xeon)."]}